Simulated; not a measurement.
{"material": "amorphous Si₀.₇Al₀.₃O₁.₈₅ on monolayer MoS₂", "family": "amorphous insulators on monolayer channels", "design": {"channel": "MoS2", "host": "Si", "guest": "Al", "share": 0.3, "nitrogen": 0}, "what": "one periodic stack of amorphous Si₀.₇Al₀.₃O₁.₈₅ and monolayer MoS₂, with two interfaces", "formula": "Al14Mo12H8O89S24Si32", "method": "A stack is periodic, with one perfect trigonal prismatic sheet of 12 formula units between the two faces of a film of the insulator. The film was melted and quenched alone by the learned potential PET-MAD, with every mass set to 25 u, and four hydrogens on each face, which extra anions balance (two H₂O in an oxide). Restraints kept it within 21 Å, the anions apart, and each hydrogen on an anion near its face. That potential, with D3's dispersion, laid the sheet on the film and set the stack's height. Then r²SCAN+rVV10 relaxed its atoms for up to about eight steps at Γ, and r²SCAN at one other k-point lined up the sheet and the film's middle by the potentials at their atoms. The insulator's edges are medians over 6 cells of the glass alone, which PET-MAD quenched and r²SCAN relaxed. They are from PBE0 with 1/ε∞ of exact exchange, in one snapshot of PET-MAD's zero-point and 300 K vibrations. The sheet is cut from the 2H crystal, as r²SCAN+rVV10 relaxes that. Its edges are the free sheet's in HSE06, each moved as spin–orbit coupling moves r²SCAN's. The code is our DFT code, but for the crystal, the spin–orbit shifts and the glass's ε∞, which are VASP's.", "check_against_measurements": {"summary": "This method failed its check, against 20 barriers for holes by photoemission on MoS₂ and WS₂ of one or more layers. A change of insulator was 1.31 eV off (root mean square), where 0.5 was allowed and predicting no change gives 1.28. The values were 1.0 eV off, and the worst, one each of TiO₂ and ZnO, 2.5 eV. Three changes of channel on silica were 0.95 eV off, against 0.57. Six conduction edges by internal photoemission were from 0.4 eV too low to 1.4 eV too high. These figures are from before hydrogen was tethered to the anions in the melt. The channel's gap, which the barrier for electrons subtracts, is unchecked, as are the density, the permittivity and the bonds.", "properties": {}}, "caveats": ["The barriers rest on the dipoles of the film's faces, which the potential and the assumed amount of hydrogen set, and the standard errors leave that out. The potential feels no long-range field, and nothing keeps a film unpolarised. So a stack's barriers are for the film's middle, between faces whose own can differ by 2 eV. An insulator that is grown on a sheet may meet it quite differently, and its screening of the sheet's gap isn't included.", "A stack has a gap if r²SCAN gives it over 0.3 eV at its one k-point. The others are averaged in, and the mean is unsound if they are the majority.", "By our own rule, a cell is partly crystallised if its cations' strongest Bragg peak is over half a perfect crystal's. Glassy ones have 0.15 to 0.4 of it, and some lie between.", "The hybrid's gaps of these glasses can miss those of real films by about 2 eV either way. Silica's is 9.9 eV against a measured 8.9 (Afanas'ev and Stesmans, 2000).", "The quick quench leaves defects in some films, such as molecules of water, or silicon with under four anions."], "against_photoemission": "This very pair wasn't compared. In the check's SiO₂ on monolayer MoS₂, the insulator's conduction edge over the channel's valence edge is 1.41 eV above one group's measured value. In the check's SiO₂ on multilayer MoS₂, the insulator's conduction edge over the channel's valence edge is 0.97 eV above one group's measured value. This design may miss by another amount.", "this_stack": {"electron_barrier_ev": 2.665, "hole_barrier_ev": 4.185, "r2scan_gap_at_one_k_point_ev": 2.125}, "mean_of_all_stacks": {"electron_barrier_ev": 3.076, "hole_barrier_ev": 3.774, "percent_with_a_gap": 93.75}, "partly_crystallised": false, "strongest_bragg_peak_of_the_cations": 0.193, "closest_pair_across_without_hydrogen": {"atoms": "S–O", "angstrom": 2.93}, "hydrogens_on_no_anion": 0, "oxygens_with_two_or_more_hydrogens": 2, "silicons_with_under_four_anions": 0, "quench_ps": 13.8, "structure_from_learned_potential": {"lattice_angstrom": [[11.0, 0.0, 0.0], [-5.5, 9.526, 0.0], [0.0, 0.0, 27.627]], "sites_fractional": [["Mo", 0.1668, 0.6939, 0.0466], ["S", 0.8325, 0.3592, 0.9906], ["S", 0.832, 0.3598, 0.1032], ["Mo", 0.3335, 0.0277, 0.0467], ["S", 0.999, 0.6943, 0.9906], ["S", 0.999, 0.6927, 0.1023], ["Mo", 0.1668, 0.1949, 0.0473], ["S", 0.8331, 0.8633, 0.9924], ["S", 0.833, 0.8623, 0.1036], ["Mo", 0.3344, 0.527, 0.0472], ["S", 0.9999, 0.1938, 0.9911], ["S", 0.0005, 0.1949, 0.1038], ["Mo", 0.5006, 0.8605, 0.0468], ["S", 0.1665, 0.5256, 0.9915], ["S", 0.1664, 0.5273, 0.1029], ["Mo", 0.4996, 0.3608, 0.0468], ["S", 0.1662, 0.0281, 0.9909], ["S", 0.1669, 0.0278, 0.1034], ["Mo", 0.6664, 0.6939, 0.0475], ["S", 0.3331, 0.3605, 0.9908], ["S", 0.334, 0.3613, 0.1035], ["Mo", 0.8329, 0.0288, 0.0477], ["S", 0.5006, 0.6938, 0.9909], ["S", 0.5, 0.6945, 0.1035], ["Mo", 0.6661, 0.1932, 0.0469], ["S", 0.3339, 0.8608, 0.9904], ["S", 0.3341, 0.8609, 0.1026], ["Mo", 0.8317, 0.5255, 0.0466], ["S", 0.5001, 0.1944, 0.9905], ["S", 0.5, 0.1948, 0.103], ["Mo", 0.9996, 0.8616, 0.0473], ["S", 0.6659, 0.5274, 0.9905], ["S", 0.6662, 0.5266, 0.1034], ["Mo", 0.9985, 0.3591, 0.0472], ["S", 0.6668, 0.0272, 0.9908], ["S", 0.6652, 0.0273, 0.1036], ["O", 0.0556, 0.2208, 0.6634], ["O", 0.7692, 0.8562, 0.2518], ["Si", 0.1862, 0.1212, 0.7515], ["Al", 0.7729, 0.4805, 0.7837], ["O", 0.1173, 0.5911, 0.8859], ["O", 0.6498, 0.6478, 0.5726], ["O", 0.605, 0.2358, 0.3751], ["O", 0.0163, 0.6501, 0.3544], ["O", 0.7296, 0.8374, 0.4707], ["Al", 0.9354, 0.3285, 0.4313], ["O", 0.6225, 0.2091, 0.6981], ["O", 0.4843, 0.3886, 0.547], ["O", 0.4396, 0.3267, 0.2542], ["O", 0.1581, 0.7782, 0.7642], ["Si", 0.1324, 0.626, 0.3825], ["O", 0.8089, 0.0732, 0.8233], ["O", 0.3678, 0.9684, 0.658], ["Al", 0.5485, 0.0454, 0.6597], ["O", 0.0164, 0.0614, 0.7413], ["O", 0.8919, 0.5791, 0.7394], ["O", 0.557, 0.785, 0.315], ["O", 0.262, 0.2831, 0.7672], ["O", 0.1891, 0.0235, 0.794], ["O", 0.355, 0.8032, 0.2647], ["O", 0.496, 0.8501, 0.8109], ["Al", 0.045, 0.7852, 0.601], ["O", 0.6433, 0.6961, 0.663], ["O", 0.4097, 0.0354, 0.2146], ["O", 0.8012, 0.118, 0.5516], ["Si", 0.6853, 0.8522, 0.6812], ["O", 0.3058, 0.3816, 0.6238], ["Si", 0.6228, 0.3194, 0.423], ["Al", 0.5199, 0.7341, 0.7784], ["O", 0.2962, 0.1126, 0.363], ["O", 0.9243, 0.0169, 0.4151], ["O", 0.5145, 0.598, 0.4917], ["O", 0.8809, 0.4432, 0.649], ["O", 0.077, 0.1494, 0.3416], ["O", 0.4171, 0.5597, 0.7819], ["O", 0.7817, 0.3646, 0.4499], ["O", 0.4884, 0.0723, 0.7735], ["Si", 0.3682, 0.8581, 0.4366], ["O", 0.6044, 0.0984, 0.8574], ["Si", 0.9557, 0.1657, 0.5278], ["O", 0.2976, 0.1175, 0.5261], ["Si", 0.1753, 0.8766, 0.8106], ["Al", 0.0569, 0.4366, 0.8445], ["Si", 0.8714, 0.7493, 0.8425], ["O", 0.0803, 0.221, 0.5691], ["O", 0.1927, 0.7467, 0.4307], ["O", 0.3442, 0.9437, 0.4805], ["Si", 0.5907, 0.5404, 0.5269], ["O", 0.9746, 0.2644, 0.4836], ["Si", 0.4685, 0.9657, 0.2594], ["O", 0.4115, 0.2001, 0.6265], ["Si", 0.6317, 0.5773, 0.3764], ["Si", 0.8971, 0.9166, 0.4596], ["Al", 0.3704, 0.1507, 0.2589], ["Si", 0.0494, 0.537, 0.6466], ["O", 0.8257, 0.1035, 0.7288], ["O", 0.5022, 0.223, 0.4617], ["O", 0.1969, 0.0625, 0.2745], ["Si", 0.769, 0.1889, 0.8372], ["Si", 0.1426, 0.3238, 0.6184], ["O", 0.6278, 0.9964, 0.2565], ["Si", 0.4907, 0.4847, 0.273], ["Si", 0.4771, 0.9822, 0.8232], ["O", 0.7807, 0.5829, 0.8313], ["O", 0.6307, 0.4584, 0.6355], ["O", 0.7493, 0.282, 0.7902], ["Si", 0.8222, 0.4658, 0.501], ["Si", 0.0512, 0.6125, 0.7491], ["O", 0.7853, 0.3524, 0.5443], ["O", 0.0421, 0.8974, 0.3453], ["O", 0.8911, 0.2178, 0.3836], ["Si", 0.155, 0.0588, 0.331], ["O", 0.8927, 0.3121, 0.8677], ["Al", 0.0696, 0.7578, 0.4804], ["O", 0.4289, 0.9474, 0.3892], ["O", 0.59, 0.9146, 0.6632], ["O", 0.0783, 0.8378, 0.5387], ["O", 0.4164, 0.3849, 0.8482], ["O", 0.2623, 0.6525, 0.3502], ["Si", 0.4224, 0.1036, 0.502], ["O", 0.4601, 0.0795, 0.2966], ["Al", 0.4431, 0.0932, 0.3604], ["O", 0.8797, 0.6977, 0.283], ["Si", 0.5674, 0.7264, 0.4537], ["O", 0.8762, 0.7129, 0.6226], ["O", 0.8032, 0.0055, 0.3279], ["Si", 0.6043, 0.2272, 0.7562], ["O", 0.7257, 0.5366, 0.5038], ["Al", 0.7046, 0.3446, 0.6504], ["O", 0.8499, 0.9512, 0.6647], ["O", 0.1053, 0.4461, 0.6168], ["Si", 0.7833, 0.7179, 0.2422], ["O", 0.8531, 0.8512, 0.8056], ["O", 0.3751, 0.5337, 0.2744], ["Si", 0.7108, 0.6352, 0.6244], ["Si", 0.6889, 0.9083, 0.2885], ["O", 0.6625, 0.1837, 0.616], ["O", 0.617, 0.4602, 0.4154], ["Si", 0.9243, 0.1001, 0.3659], ["O", 0.9754, 0.829, 0.4543], ["Si", 0.3201, 0.408, 0.8088], ["O", 0.3171, 0.9192, 0.8421], ["O", 0.5993, 0.3695, 0.762], ["O", 0.0644, 0.4859, 0.4124], ["O", 0.6262, 0.5855, 0.2386], ["O", 0.8666, 0.7336, 0.1919], ["Al", 0.8336, 0.9841, 0.7769], ["Al", 0.1309, 0.0186, 0.5474], ["Al", 0.4451, 0.3608, 0.6075], ["O", 0.1102, 0.6821, 0.618], ["O", 0.5638, 0.6633, 0.401], ["O", 0.0402, 0.7908, 0.8461], ["Si", 0.2916, 0.0589, 0.6504], ["O", 0.2425, 0.0944, 0.7013], ["O", 0.0356, 0.5169, 0.7951], ["O", 0.9766, 0.0247, 0.5117], ["O", 0.5551, 0.4995, 0.3277], ["Si", 0.9392, 0.0974, 0.6949], ["Al", 0.3789, 0.6795, 0.3025], ["O", 0.6677, 0.8324, 0.7417], ["O", 0.1556, 0.7939, 0.2032], ["O", 0.549, 0.1054, 0.5338], ["O", 0.9819, 0.5818, 0.4971], ["Si", 0.9361, 0.7337, 0.3381], ["O", 0.1488, 0.98, 0.6135], ["O", 0.4611, 0.7894, 0.4548], ["O", 0.1118, 0.5729, 0.7019], ["O", 0.8223, 0.7664, 0.8966], ["O", 0.7977, 0.6862, 0.3709], ["Si", 0.7012, 0.1873, 0.5585], ["O", 0.1891, 0.3994, 0.8374], ["H", 0.3272, 0.9611, 0.1974], ["H", 0.9648, 0.7629, 0.1975], ["H", 0.1926, 0.7782, 0.2334], ["H", 0.151, 0.7223, 0.1819], ["H", 0.1323, 0.5872, 0.9205], ["H", 0.0847, 0.6576, 0.879], ["H", 0.8313, 0.8566, 0.9024], ["H", 0.5129, 0.4197, 0.8393]]}, "structure_after_r2scan": {"lattice_angstrom": [[11.0, 0.0, 0.0], [-5.5, 9.526, 0.0], [0.0, 0.0, 27.627]], "sites_fractional": [["Mo", 0.1818, 0.762, 0.0418], ["S", 0.8476, 0.4272, 0.986], ["S", 0.8476, 0.4279, 0.0992], ["Mo", 0.3484, 0.0946, 0.0421], ["S", 0.0144, 0.7612, 0.9855], ["S", 0.0154, 0.7613, 0.098], ["Mo", 0.1816, 0.2614, 0.0429], ["S", 0.8481, 0.9302, 0.9872], ["S", 0.8488, 0.9276, 0.0995], ["Mo", 0.3497, 0.5944, 0.0427], ["S", 0.0145, 0.2606, 0.9864], ["S", 0.0153, 0.2618, 0.0997], ["Mo", 0.5155, 0.9276, 0.0424], ["S", 0.182, 0.5935, 0.9867], ["S", 0.1817, 0.5951, 0.0987], ["Mo", 0.5148, 0.4274, 0.0427], ["S", 0.1816, 0.0953, 0.9859], ["S", 0.182, 0.0942, 0.0991], ["Mo", 0.6818, 0.7607, 0.0428], ["S", 0.3482, 0.4273, 0.9861], ["S", 0.3488, 0.4279, 0.0995], ["Mo", 0.8483, 0.0953, 0.0434], ["S", 0.516, 0.7608, 0.986], ["S", 0.5154, 0.7612, 0.0993], ["Mo", 0.6813, 0.2608, 0.0427], ["S", 0.3493, 0.9284, 0.9855], ["S", 0.3483, 0.9278, 0.0983], ["Mo", 0.8478, 0.5942, 0.0423], ["S", 0.5153, 0.2614, 0.9859], ["S", 0.5143, 0.2604, 0.0991], ["Mo", 0.0152, 0.9282, 0.0424], ["S", 0.6806, 0.5936, 0.9861], ["S", 0.6813, 0.5935, 0.0992], ["Mo", 0.0138, 0.4269, 0.0428], ["S", 0.6825, 0.0948, 0.9862], ["S", 0.6805, 0.0942, 0.0995], ["O", 0.0538, 0.1981, 0.6649], ["O", 0.7651, 0.8391, 0.2527], ["Si", 0.1854, 0.1019, 0.7523], ["Al", 0.7979, 0.5053, 0.7833], ["O", 0.1036, 0.5789, 0.8776], ["O", 0.635, 0.622, 0.5753], ["O", 0.6027, 0.215, 0.3774], ["O", 0.0181, 0.6362, 0.3542], ["O", 0.7255, 0.817, 0.4738], ["Al", 0.9301, 0.3093, 0.4328], ["O", 0.6144, 0.184, 0.7007], ["O", 0.4787, 0.3642, 0.5484], ["O", 0.4389, 0.3087, 0.2562], ["O", 0.1676, 0.7636, 0.7729], ["Si", 0.1296, 0.608, 0.3833], ["O", 0.808, 0.0375, 0.8306], ["O", 0.3647, 0.945, 0.6583], ["Al", 0.5457, 0.0243, 0.662], ["O", 0.0175, 0.0429, 0.7425], ["O", 0.9023, 0.6219, 0.737], ["O", 0.5556, 0.7682, 0.3173], ["O", 0.2615, 0.2674, 0.7636], ["O", 0.1886, 0.0111, 0.7972], ["O", 0.353, 0.7847, 0.2667], ["O", 0.4827, 0.8408, 0.8056], ["Al", 0.0386, 0.7634, 0.6022], ["O", 0.6404, 0.675, 0.6655], ["O", 0.4062, 0.0171, 0.2166], ["O", 0.7967, 0.0985, 0.5533], ["Si", 0.6844, 0.8319, 0.6835], ["O", 0.3021, 0.3637, 0.6248], ["Si", 0.6196, 0.2999, 0.4249], ["Al", 0.5056, 0.7231, 0.7747], ["O", 0.2945, 0.0947, 0.3656], ["O", 0.9185, 0.9971, 0.4174], ["O", 0.5089, 0.5757, 0.4929], ["O", 0.8722, 0.4216, 0.6565], ["O", 0.0761, 0.1335, 0.345], ["O", 0.4029, 0.5481, 0.7737], ["O", 0.7764, 0.3433, 0.4527], ["O", 0.4785, 0.0739, 0.7802], ["Si", 0.3652, 0.8379, 0.4379], ["O", 0.6013, 0.0702, 0.8616], ["Si", 0.9521, 0.148, 0.5296], ["O", 0.2933, 0.0956, 0.5277], ["Si", 0.1759, 0.8672, 0.8169], ["Al", 0.026, 0.4208, 0.8388], ["Si", 0.8723, 0.7458, 0.8459], ["O", 0.0749, 0.209, 0.5709], ["O", 0.1895, 0.7269, 0.4322], ["O", 0.3435, 0.9251, 0.4816], ["Si", 0.5829, 0.5173, 0.5287], ["O", 0.9694, 0.2457, 0.4852], ["Si", 0.4652, 0.9475, 0.2612], ["O", 0.4056, 0.1786, 0.6282], ["Si", 0.6319, 0.5593, 0.3779], ["Si", 0.8927, 0.8972, 0.4619], ["Al", 0.3682, 0.1324, 0.2604], ["Si", 0.0403, 0.5169, 0.6519], ["O", 0.8247, 0.0798, 0.731], ["O", 0.498, 0.205, 0.4634], ["O", 0.1953, 0.0475, 0.277], ["Si", 0.7641, 0.1536, 0.8401], ["Si", 0.1385, 0.306, 0.621], ["O", 0.625, 0.9793, 0.2587], ["Si", 0.491, 0.4673, 0.2746], ["Si", 0.4719, 0.9727, 0.8256], ["O", 0.78, 0.5801, 0.8353], ["O", 0.6242, 0.436, 0.6373], ["O", 0.7488, 0.2223, 0.7888], ["Si", 0.8173, 0.4461, 0.5034], ["Si", 0.0433, 0.6178, 0.7496], ["O", 0.7827, 0.3348, 0.5473], ["O", 0.0395, 0.8818, 0.3476], ["O", 0.8858, 0.1976, 0.3855], ["Si", 0.1538, 0.0429, 0.3334], ["O", 0.8831, 0.2877, 0.8686], ["Al", 0.0651, 0.7367, 0.4816], ["O", 0.4255, 0.927, 0.3904], ["O", 0.5878, 0.894, 0.666], ["O", 0.076, 0.816, 0.5401], ["O", 0.3826, 0.3844, 0.8474], ["O", 0.2616, 0.6329, 0.3524], ["Si", 0.4196, 0.0846, 0.5035], ["O", 0.456, 0.0603, 0.2986], ["Al", 0.4402, 0.0738, 0.3622], ["O", 0.8808, 0.685, 0.2833], ["Si", 0.5644, 0.706, 0.4556], ["O", 0.8678, 0.6909, 0.6209], ["O", 0.8032, 0.9867, 0.3292], ["Si", 0.6177, 0.2117, 0.7597], ["O", 0.7212, 0.5174, 0.5066], ["Al", 0.6955, 0.3213, 0.654], ["O", 0.8481, 0.9298, 0.666], ["O", 0.0991, 0.427, 0.6237], ["Si", 0.7823, 0.7028, 0.2427], ["O", 0.8669, 0.8392, 0.8034], ["O", 0.3752, 0.5164, 0.2762], ["Si", 0.7031, 0.6123, 0.6259], ["Si", 0.6866, 0.891, 0.2901], ["O", 0.6591, 0.1638, 0.6183], ["O", 0.6176, 0.4424, 0.417], ["Si", 0.9214, 0.0814, 0.368], ["O", 0.9717, 0.8101, 0.4566], ["Si", 0.2994, 0.3991, 0.801], ["O", 0.316, 0.9105, 0.8488], ["O", 0.6381, 0.3665, 0.7633], ["O", 0.0555, 0.4674, 0.413], ["O", 0.6263, 0.5681, 0.2404], ["O", 0.8632, 0.7215, 0.1918], ["Al", 0.8332, 0.9651, 0.7793], ["Al", 0.1273, 0.9954, 0.5486], ["Al", 0.4392, 0.339, 0.6089], ["O", 0.0994, 0.6592, 0.6218], ["O", 0.5648, 0.6458, 0.4028], ["O", 0.0394, 0.7801, 0.8515], ["Si", 0.288, 0.0354, 0.6516], ["O", 0.2392, 0.0665, 0.7031], ["O", 0.9681, 0.4972, 0.7937], ["O", 0.974, 0.0069, 0.514], ["O", 0.554, 0.4808, 0.3296], ["Si", 0.9383, 0.075, 0.6967], ["Al", 0.3781, 0.6618, 0.3042], ["O", 0.6658, 0.8123, 0.7438], ["O", 0.1628, 0.7758, 0.1993], ["O", 0.5465, 0.0878, 0.5355], ["O", 0.9771, 0.5615, 0.4988], ["Si", 0.9358, 0.7184, 0.3385], ["O", 0.1448, 0.9579, 0.6147], ["O", 0.4579, 0.7689, 0.4562], ["O", 0.1038, 0.5616, 0.7073], ["O", 0.8231, 0.7789, 0.8972], ["O", 0.7977, 0.6675, 0.3718], ["Si", 0.6977, 0.1688, 0.5608], ["O", 0.1589, 0.3943, 0.8195], ["H", 0.3261, 0.9435, 0.198], ["H", 0.961, 0.7478, 0.1956], ["H", 0.1962, 0.75, 0.2282], ["H", 0.157, 0.71, 0.1749], ["H", 0.1365, 0.5856, 0.9111], ["H", 0.0804, 0.6535, 0.8711], ["H", 0.8344, 0.8712, 0.8993], ["H", 0.4735, 0.3946, 0.8412]]}, "definitions": "The barrier for holes is the channel's valence edge less the insulator's, and that for electrons is the insulator's conduction edge less the channel's. By our own rule, the glass's valence edge passes over one filled level for every 20 anions, which in oxides usually puts it 0.2 to 0.7 eV under the highest, and with nitrogen can put it further. Its conduction edge passes over up to as many empty levels that are spread over fewer than ten atoms.", "run_times": ["r²SCAN and HSE06 on the channel in our DFT code, 2 runs (3 to 12 atoms): 8 to 30 s each on 16 vCPUs (AMD EPYC, Intel Xeon).", "melt, quench and vibrations of the glass with PET-MAD, 6 runs (114 atoms): 998 to 3,211 s each on 4 vCPUs (AMD EPYC, Intel Xeon).", "r²SCAN relaxation of the glass in our DFT code, 6 runs (114 atoms): 89 to 119 s each on 16 vCPUs (AMD EPYC).", "levels of the glass in our DFT code, once with HSE06 and twice with dielectric-dependent PBE0, 6 runs (114 atoms): 182 to 553 s each on 16 vCPUs (AMD EPYC).", "melt and quench of the film with PET-MAD, 16 runs (143 atoms): 2,276 to 3,042 s each on 4 vCPUs (AMD EPYC).", "relaxation of the sheet on the film with PET-MAD and D3, 16 runs (179 atoms): 385 to 2,686 s each on 4 vCPUs (AMD EPYC).", "r²SCAN+rVV10 relaxation of the stack in our DFT code, 16 runs (179 atoms): 62 to 176 s each on 16 vCPUs (AMD EPYC, Intel Xeon)."]}